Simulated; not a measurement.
{"formula": "YMgAu2", "space_group": "Fm-3m", "property": "optical response and colour of a metal", "method": {"name": "r²SCAN", "program": "dft", "known_error": "In our tests on 21 metals, its reflectance near 633 nm missed the measured one by 4 percentage points in the median, but by 19 to 28 in copper, TiN and AuAl₂, and in an earlier test by 38 in VN."}, "notes": ["The spectrum is that of independent particles, without local fields or spin–orbit coupling. The free electrons' damping isn't calculated, but taken as 0.1 eV. The transitions between bands are smeared by 0.1 eV, and their lifetimes, which would smooth peaks and dips, are left out.", "A reflectance is a flat surface's at normal incidence, and the colour is that of its mirror reflection in daylight. They and ε are means over polarisations. The film is free-standing and has that mean ε, and the sunlight is AM1.5G. The sphere is far smaller than the wavelength, and a value for a range is a mean over photon energy.", "r²SCAN puts the filled d bands of Au too high, so any transitions from them begin too low, in a true metal by some tenths of an eV.", "The lowest plasmon is taken as the first energy at which ε₁ rises through zero with an ε₂ under 2, or under 5 if that zero is sharp. The strongest peak of energy loss can lie far higher. Over 8 eV ε₁ often grazes zero, so the plasmon can be many eV wide, and another zero could have counted. Its energy hasn't been tested against measurement."], "caution": "The crystal's structure or ground state is in some doubt; see the notes after the results.", "values": {"unscreened_plasma_energy_of_free_electrons_eV": 6.67, "lowest_plasmon_eV": 11.82, "interband_onset_eV": null, "reflectance_percent": {"450 nm": 39, "550 nm": 59, "633 nm": 76, "650 nm": 78}, "permittivity_at_633_nm": {"ε1": -9.6, "ε2": 5.4}, "interband_ε2": {"0.5 eV": 70, "0.75 eV": 42, "1 eV": 17, "1.25 eV": 8.5, "1.5 eV": 6.3, "2 eV": 4.7, "3 eV": 7.1, "5 eV": 6.1}, "plasmonic_quality_−ε1/ε2_at_633_nm": 1.8, "colour_CIELAB": {"L*": 82, "a*": 7, "b*": 20, "C*": 21}, "sunlight_absorbed_by_an_opaque_piece_percent": 26, "daylight_through_a_10_nm_film_percent": 53, "absorption_of_a_small_sphere_in_water_um2_per_um3": {"400 to 700 nm": 35, "700 to 1350 nm": 2.6}, "mean_interband_ε2_from_800_to_2500_nm": 25}, "structure": {"cell": {"a": 6.897}, "sites": [["Y", "4a", 0, 0, 0], ["Mg", "4b", 0.5, 0.5, 0.5], ["Au", "8c", 0.25, 0.25, 0.25]], "relaxed_in": "r²SCAN", "starting_structure": "a calculated one from the Materials Project"}, "ground_state": {"method": "r²SCAN", "program": "dft", "energy_above_hull_meV_per_atom": 9, "magnetic_order": "none"}, "notes_on_the_results": {"notes": ["The mean ε₁ first rises through zero at 4.37 eV, but with an ε₂ of 4.5 that is too damped to count as a plasmon. With such a loss a zero counts only if its width is under a fifth of its energy, and this one's width is 1.83 eV. The lowest zero that is sharp, or has little loss, is the plasmon at 11.82 eV.", "Up to 8 eV, the mean ε₂ of the transitions between bands has local peaks of 7.4 at 3.0 eV and 6.8 at 5.2 eV. It is already over 1 at 0.3 eV, the lowest energy that is looked at, so no onset is given. A clear window, in which it stays under 1 just above the plasmon, is looked for only where the plasmon lies under 5 eV.", "Between 0.5 and 5 eV, a small sphere of it in water absorbs with its most prominent peak at 4.30 eV, where its cross-section for each volume is 66 μm² per μm³ and ε is −0.26 + 4.7i. The sphere's plasmon needs ε₁ near −3.5 and a small ε₂.", "The remaining notes are on the crystal's structure and ground state.", "The crystal lies 9 meV per atom above another structure of this formula, one from OQMD in space group P6_3/mmc."]}, "run_times": {"this_property": ["r²SCAN single point with independent-particle optics (4 atoms, 9×9×9 k-mesh, 61 bands, k·p interpolation between the k-points): 23 s on 4 vCPUs (AMD EPYC)."]}}